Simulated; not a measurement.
{"formula": "BaBr2", "space_group": "Pnma", "property": "an insulator's band gap by Slater's half-occupation idea, a semilocal stand-in for GW", "method": {"name": "the DFT-1/2 method, starting from the crystal as relaxed in r²SCAN+rVV10", "program": "VASP 6.6.1; Quantum ESPRESSO 7.5 for the free atoms' tabulated potentials", "run_in": "PBEsol-1/2", "in_general": "Ferreira, Marques and Teles's method (2008) adds to PBEsol the change in an atom's potential on losing half an electron, cut off to give the widest gap. It is self-consistent, without spin–orbit coupling. Against Tran and Blaha's measured gaps (2017), ours average 0.3 eV too wide for 32 semiconductors (at worst 1.0), and too narrow for five wide-gap oxides (0.5), seven wide-gap halides (1.0), and copper(I) oxide and halides (0.9). Quantum ESPRESSO's atomic code gives that change in the potential, and VASP the levels. Our own scripts trim the change, add it to the PAW data, choose the shells and radii, and find the band edges.", "caveats": ["Its base functional and its rule for d shells were kept here partly because the alternatives overshot measured gaps further, and this crystal may have been among those compared."]}, "structure": {"cell": {"a": 8.232, "b": 4.932, "c": 9.921}, "sites": [["Ba", "4c", 0.2487, 0.25, 0.1199], ["Br", "4c", 0.0292, 0.25, 0.8294], ["Br", "4c", 0.1438, 0.25, 0.4312]], "relaxed_in": "r²SCAN+rVV10", "starting_structure": "a measured one from the Crystallography Open Database"}, "values": {"band_gap_in_PBEsol-1/2_in_eV": 6.24, "excess_of_the_least_direct_gap_over_the_band_gap_in_PBEsol-1/2_in_eV": 0}, "notes_on_the_results": {"notes": ["Band gap in PBEsol-1/2, by VASP, on the structure that r²SCAN+rVV10 gave: 6.24 eV, direct, at Γ.", "In plain PBEsol, the valence top's projection on the atoms' orbitals is 97% Br p. Half an electron was taken from Br 4p.", "The radius was scanned on a coarser k-mesh, where plain PBEsol gives a gap of 4.10 eV. With Br 4p's potential cut off at 1.85, 2.16 and 2.53 Å, the gap is 6.16, 6.21 and 5.76 eV, so 2.03 Å was taken, at the peak of a curve through those.", "With the correction, the projection is 97% Br p at the valence top, and 66% Ba d and 24% Br d at the conduction bottom.", "Band gap in r²SCAN+rVV10 itself, by our DFT code in the ground state: 4.66 eV, direct, at Γ."]}, "run_times": {"this_calculation": ["VASP, PBEsol-1/2 ground state and band-edge search, with the coarser runs that choose the correction (12 atoms, 24 k-points): 3.1 min on 16 vCPUs (AMD EPYC)."]}}